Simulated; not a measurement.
{"formula": "Ta2O5", "space_group": "C2/m", "property": "electric field gradients and quadrupole couplings", "method": {"name": "r²SCAN", "program": "dft", "known_error": "In our tests on 74 crystals, 83 quadrupole couplings of various elements lay typically 10% from the measured ones, and within 25% four times in five, though small ones can be far off."}, "notes": ["The gradients are for atoms at rest. Vzz is the tensor's principal value of largest size. A coupling is the size of eQVzz/h, for the isotope's tabulated quadrupole moment Q (Stone, IAEA, INDC(NDS)-0833, 2021). A site's number counts its element's sites in the structure's order.", "Spin–orbit coupling is left out, which can move the gradients at and beside Ta. In our tests it moved some heavy elements' by next to nothing, and Bi's in Bi₂Se₃ by over half.", "The remaining notes are on the crystal's structure and ground state.", "In a wide-gap oxide of Ti, V, Nb, Ta, Mo or W, the gap in r²SCAN is typically 0 to 15% below the measured edge of absorption, by our tests."], "caution": "The crystal's structure or ground state is in some doubt; see the notes after the results.", "values": {"sites": {"Ta": {"Vzz_1e21_V_per_m2": 20.4, "asymmetry": 0.55, "isotope": "181Ta", "quadrupole_coupling_size_MHz": 1563, "highest_NQR_line_MHz": 325}, "O1": {"Vzz_1e21_V_per_m2": 1.2, "asymmetry": 0.46, "Vzz_axis": "towards a neighbouring Ta", "isotope": "17O", "quadrupole_coupling_size_MHz": 0.744, "highest_NQR_line_MHz": 0.215}, "O2": {"Vzz_1e21_V_per_m2": 4.12, "asymmetry": 0.61, "Vzz_axis": "towards a neighbouring Ta", "isotope": "17O", "quadrupole_coupling_size_MHz": 2.55, "highest_NQR_line_MHz": 0.72}, "O3": {"Vzz_1e21_V_per_m2": 1.17, "asymmetry": 0.11, "Vzz_axis": "at 43° to its shortest bond (to Ta)", "isotope": "17O", "quadrupole_coupling_size_MHz": 0.724, "highest_NQR_line_MHz": 0.217}}}, "structure": {"cell": {"a": 8.446, "b": 6.765, "c": 5.602, "beta": 130}, "sites": [["Ta", "4i", 0.2798, 0, 0.379], ["O", "2a", 0, 0, 0], ["O", "4f", 0.25, 0.25, 0.5], ["O", "4i", 0.4109, 0, 0.2143]], "relaxed_in": "r²SCAN", "starting_structure": "a calculated one from the Alexandria database"}, "ground_state": {"method": "r²SCAN", "program": "dft", "energy_above_hull_meV_per_atom": 152, "magnetic_order": "none"}, "notes_on_the_results": {"notes": ["By Löwdin's projections, O1's p orbital along the axis of Vzz holds 1.61 electrons, and the two across it 1.66 each on average; O2's p orbital along the axis of Vzz holds 1.56 electrons, and the two across it 1.70 each on average; O3's p orbital along the axis of Vzz holds 1.59 electrons, and the two across it 1.64 each on average. These counts move charge from anions to cations, so they compare only between sites with like neighbours, and to about 0.03 electron. In our tests an imbalance of under 0.2 electron followed the gradient poorly.", "The remaining notes are on the crystal's structure and ground state.", "The crystal lies 152 meV per atom above another structure of this formula, one built by analogy with a form of Nb₂O₅, in space group C2/c."]}, "run_times": {"this_property": ["r²SCAN single point with electric field gradients (7 atoms, 7×7×7 k-mesh): 10 s on 4 vCPUs (AMD EPYC).", "r²SCAN single point (7 atoms, 7×7×7 k-mesh): 14 s on 4 vCPUs (AMD EPYC).", "Together these used 96 vCPU-seconds."]}}